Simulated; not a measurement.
{"formula": "RbAg2VS4", "space_group": "Ama2", "property": "effective masses", "method": {"name": "r²SCAN+rVV10 without spin–orbit coupling or phonons, as the bare bands' conductivity masses, averaged over each edge's carriers at 300 K", "program": "The DFT code and BoltzTraP2 26.3.1"}, "notes": ["A carrier's mass is the harmonic mean over directions.", "The distance to the next band is the least at one k-point, among the states within 0.1 eV of the edge.", "A density-of-states mass gives the effective density of states at 300 K, and can lie under the conductivity mass where a band isn't parabolic.", "Coordinates of k are in the reciprocal axes of the conventional cell.", "The remaining notes are on the crystal's structure and ground state.", "r²SCAN+rVV10 puts Cu's and Ag's filled d levels too high, so such a compound's gap is typically 0.6 to 1.1 eV too narrow, and can close."], "caution": "Some of these results are doubtful; see the notes after them.", "structure": {"cell": {"a": 7.495, "b": 18.667, "c": 5.805}, "sites": [["Rb", "4b", 0.25, 0.1765, 0], ["Ag", "4a", 0, 0, 0.3367], ["Ag", "4b", 0.25, 0.3827, 0.2524], ["V", "4b", 0.25, 0.3822, 0.752], ["S", "4b", 0.25, 0.2867, 0.5465], ["S", "4b", 0.25, 0.4813, 0.5405], ["S", "8c", 0.0055, 0.3744, 0.9632]], "relaxed_in": "r²SCAN+rVV10", "starting_structure": "a calculated one from the Open Quantum Materials Database"}, "values": {"electron_mass_mₑ": 5.0, "electron_masses_by_direction_mₑ": {"along c": 3.2, "along a": 6.0, "along b": 8.2}, "electron_density_of_states_mass_mₑ": 4.4, "effective_density_of_conduction_states_at_300_K_per_cm3": 2.3e+20, "conduction_bottom_at": "Γ", "distance_to_the_next_conduction_band_eV": 0.0, "hole_mass_mₑ": 1.6, "hole_masses_by_direction_mₑ": {"along c": 0.6, "along b": 7.4, "along a": 15}, "hole_density_of_states_mass_mₑ": 5.0, "effective_density_of_valence_states_at_300_K_per_cm3": 2.8e+20, "valence_top_at": "near k = (0.24, 0.5, 0.5)", "distance_to_the_next_valence_band_eV": 0.0}, "ground_state": {"method": "r²SCAN+rVV10", "program": "dft", "energy_above_hull_meV_per_atom": 13, "magnetic_order": "none"}, "notes_on_the_results": {"notes": ["The gap of these bands, 1.10 eV, is well under HSE06's with spin–orbit coupling, 1.89, so their edges may be other states than the real ones, or have other shapes."], "on_the_method": {"known_error": "We have no test on bands as narrow as its electrons', whose masses depend strongly on the functional, and whose real carriers often hop as small polarons."}}, "run_times": {"this_property": ["r²SCAN+rVV10 single point with band energies, 5 runs (16 atoms, 24 k-points): from 13 s (bands at 34 k-points) to 86 s (bands at 320 k-points) on 16 vCPUs, summing to 3.2 min.", "r²SCAN+rVV10 single point with band energies, 2 runs (16 atoms, 24 k-points): 15 s (bands at 1 k-point) and 21 s (bands at 17 k-points) on 4 vCPUs (Intel Xeon).", "BoltzTraP2, band interpolation and Boltzmann transport (16 atoms, 9 bands, 474 irreducible k-points): 14 s on 4 vCPUs (AMD EPYC).", "Together these used 55 vCPU-minutes."]}}